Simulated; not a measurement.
{"formula": "TiSnO3", "space_group": "R-3", "property": "orbital make-up of the electronic states", "method": {"name": "r²SCAN+rVV10, with Löwdin's projections of the states", "program": "our DFT code", "known_error": "In our tests on 61 crystals, our DFT code and VASP agreed within 0.05 eV on a centre and 1 point on a share nine times in ten, but another choice of orbitals often changes a share by 10 to 60% of itself, and typically moves a centre by 0.1 eV, or by 0.3 for an early metal's d and 0.7 for a metal's p."}, "notes": ["Our DFT code projects the states on free atoms' orbitals, made orthogonal by Löwdin's method, and our own script averages over energy, so counts and shares are approximate.", "A shell's centre is the mean energy of the middle 80% of its filled states, over all its element's atoms, and its marks are the means around their 10% and 90% points. Its count includes its share of the bonds, so a formally empty shell has one too.", "What a shell has below the lowest energy that is counted, as in the 2s bands of N, O and F, is left out, so its count can be short.", "Energies are from the valence-band top, and states are counted down to −12 eV, or −17 for Sn 5s. A shell may have gaps between its marks, so its centre is a mean and needn't be a level. Weight in a distant band can pull a mark far out, and the centre too.", "The shares of the highest filled and the lowest empty state are means over any states that are degenerate with them. Those within 0.3 eV can differ, since a flatter band nearby can outweigh that state.", "The rest of the states lies in shells that aren't named, such as most elements' outer s, or in no orbital, as between the atoms. Most metals' empty p shells aren't projected on, so their neighbours' counts and shares take in part of that weight.", "These states are calculated without spin–orbit coupling, which would split Sn 5p.", "The remaining notes are on the crystal's structure and ground state.", "The gap in r²SCAN+rVV10 is typically 20 to 30% too narrow, by our tests."], "structure": {"cell": {"a": 5.061, "c": 20.541}, "sites": [["Ti", "6c", 0, 0, 0.1701], ["Sn", "6c", 0, 0, 0.393], ["O", "18f", 0.0012, 0.3554, 0.5519]], "relaxed_in": "r²SCAN+rVV10", "starting_structure": "a calculated one from the Materials Project"}, "values": {"filled_shells": {"Ti 3d": {"electrons_per_atom": 1.9, "centre_eV": -5.09, "lower_mark_eV": -6.9, "upper_mark_eV": -2.9}, "Sn 5s": {"electrons_per_atom": 1.5, "centre_eV": -4.93, "lower_mark_eV": -8.2, "upper_mark_eV": -1.1}, "Sn 5p": {"electrons_per_atom": 1.1, "centre_eV": -3.97, "lower_mark_eV": -6.3, "upper_mark_eV": -1.5}, "O 2p": {"electrons_per_atom": 4.9, "centre_eV": -4.37, "lower_mark_eV": -6.7, "upper_mark_eV": -2.6}}, "shares_within_0.3_eV_of_the_valence_band_top_percent": {"Sn 5s": 47, "O 2p": 32, "Sn 5p": 16, "Ti 3d": 3, "the rest": 2}, "shares_within_0.3_eV_of_the_conduction_band_bottom_percent": {"Ti 3d": 73, "Sn 5p": 16, "O 2p": 9, "the rest": 2}, "shares_of_the_highest_filled_state_percent": {"Sn 5s": 49, "O 2p": 33, "Sn 5p": 15, "Ti 3d": 2, "the rest": 1}, "shares_of_the_lowest_empty_state_percent": {"Ti 3d": 69, "Sn 5p": 20, "O 2p": 7, "Sn 5s": 1, "the rest": 3}}, "ground_state": {"method": "r²SCAN+rVV10", "program": "our DFT code", "energy_above_hull_meV_per_atom": 27, "magnetic_order": "none"}, "run_times": {"this_property": ["Our DFT code, r²SCAN+rVV10 single point with density of states (10 atoms, 6×6×6 k-mesh, 13×13×13 k-mesh for the density of states): 19 s on 16 vCPUs (AMD EPYC)."]}}